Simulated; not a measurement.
{"formula": "Zr3SnO", "space_group": "Cmcm", "property": "Mössbauer parameters", "of": {"nucleus": "119Sn"}, "method": {"name": "r²SCAN", "program": "dft", "known_error": "In our tests its isomer shifts missed 27 measured ones by 0.12 mm/s on average, and its splittings were typically a quarter off, and too large for tin(II)."}, "notes": ["The parameters are for atoms at rest. Velocities are for the γ ray of 23.87 keV. The splitting has the sign of eQVzz, for the excited level's tabulated quadrupole moment Q of −132 mb (Stone, IAEA, INDC(NDS)-0833, 2021).", "The isomer shift is against CaSnO₃ or SnO₂, from the density at the nucleus by a straight line that is fitted to the measured shifts of 27 sites. How well it ranks similar crystals hasn't been tested.", "Spin–orbit coupling is left out, which can move the gradients at and beside Sn. In our tests it moved some heavy elements' by next to nothing, and Bi's in Bi₂Se₃ by over half.", "Where the asymmetry is near 1, the signs and Vzz's axis say little."], "structure": {"cell": {"a": 3.552, "b": 11.428, "c": 8.974}, "sites": [["Zr", "4c", 0, 0.0434, 0.25], ["Zr", "8f", 0, 0.3706, 0.0428], ["Sn", "4c", 0, 0.7483, 0.25], ["O", "4a", 0, 0, 0]], "relaxed_in": "r²SCAN", "starting_structure": "a calculated one from the Alexandria database"}, "values": {"sites": {"Sn": {"isomer_shift_mm_per_s": 1.68, "quadrupole_splitting_mm_per_s": 0.63, "Vzz_1e21_V_per_m2": -6.82, "asymmetry": 0.87, "Vzz_axis": "along c"}}}, "ground_state": {"method": "r²SCAN", "program": "dft", "energy_above_hull_meV_per_atom": 98, "magnetic_order": "none"}, "notes_on_the_results": {"notes": ["By Löwdin's projections, Sn's valence shell holds 1.30 s and 3.16 p electrons, of which the p orbital along the axis of Vzz holds 1.12 electrons, and the two across it 1.02 each on average. These counts move charge from anions to cations, so they compare only between sites with like neighbours, and to about 0.03 electron. In our tests an imbalance of under 0.2 electron followed the gradient poorly. In a few test crystals an s electron was worth about +3.6 mm/s of shift, and a p electron −0.4."]}, "run_times": {"this_property": ["r²SCAN single point with electric field gradients, 2 runs (10 atoms): 11 s (1,080 k-points) and 18 s (2,304 k-points) on 16 vCPUs (AMD EPYC).", "r²SCAN single point (10 atoms, 576 k-points): 30 s on 4 vCPUs (AMD EPYC).", "Together these used 9.7 vCPU-minutes."]}}